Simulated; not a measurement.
{"formula": "C14H18Cl2N2PdS2", "space_group": "P2_1/c", "property": "band gap", "method": {"name": "HSE06, without phonons or spin–orbit coupling, but for the values that name the coupling", "program": "dft", "known_error": ""}, "notes": ["If this gap lies between the filled and the empty d levels of Pd, excitations within that shell can absorb light far below it.", "Coordinates of k are in the reciprocal axes of the conventional cell."], "structure": {"cell": {"a": 14.415, "b": 7.845, "c": 7.472, "beta": 101.91}, "sites": [["N", "4e", 0.0818, 0.0757, 0.2478], ["H", "4e", 0.0387, 0.1462, 0.3129], ["H", "4e", 0.0985, 0.5342, 0.8213], ["H", "4e", 0.1006, 0.0863, 0.7513], ["H", "4e", 0.2401, 0.5747, 0.2153], ["H", "4e", 0.2439, 0.5554, 0.6943], ["H", "4e", 0.323, 0.6729, -0.0041], ["H", "4e", 0.3738, 0.7372, 0.2245], ["H", "4e", 0.3863, 0.1055, 0.1568], ["H", "4e", 0.4445, 0.7369, 0.057], ["Pd", "2a", 0, 0, 0], ["C", "4e", 0.1632, 0.1541, 0.7308], ["C", "4e", 0.1643, 0.1689, 0.2284], ["C", "4e", 0.2428, 0.0629, 0.7102], ["C", "4e", 0.2451, 0.0827, 0.2025], ["C", "4e", 0.3239, 0.1482, 0.684], ["C", "4e", 0.3242, 0.1732, 0.1803], ["C", "4e", 0.387, 0.6719, 0.1035], ["S", "4e", 0.4272, 0.0433, 0.6539], ["Cl", "4e", 0.0779, 0.7399, 0.0328]], "relaxed_in": "r²SCAN+rVV10", "starting_structure": "a measured one from the Crystallography Open Database"}, "values": {"band_gap_eV": 2.63, "gap_type": "indirect", "valence_top_at": "Γ", "conduction_bottom_at": "zone-boundary point k = (0, 0.5, 0.5)", "least_direct_gap_eV": 2.7, "least_direct_gap_at": "zone-boundary point k = (0.5, 0.5, 0)", "band_gap_with_spin_orbit_eV": 2.63}, "ground_state": {"method": "r²SCAN+rVV10", "program": "dft", "energy_above_hull_meV_per_atom": 181, "band_gap_eV": 1.83, "magnetic_order": "none"}, "notes_on_the_results": {"notes": ["Spin–orbit coupling doesn't change the gap in r²SCAN on this structure, and so is taken not to change HSE06's."]}, "run_times": {"this_property": ["HSE06 single point with band energies (78 atoms, 12 k-points, bands at 7 k-points): 55 s on 32 vCPUs (Intel Xeon).", "r²SCAN single point, 2 runs (78 atoms): 10 s (12 k-points) and 14 s (48 k-points) on 16 vCPUs.", "r²SCAN single point with band energies, 3 runs (78 atoms, 12 k-points): from 10 s (bands at 8 k-points) to 47 s (bands at 42 k-points) on 16 vCPUs, summing to 82 s.", "r²SCAN+SOC single point with band energies (78 atoms, 12 k-points, with a search for the band edges over many further k-points): 48 s on 16 vCPUs (Intel Xeon).", "Together these used 70 vCPU-minutes.", "Of these, the runs added for a study of the band edges with spin–orbit coupling (methods run: r²SCAN, r²SCAN+SOC) used 41 vCPU-minutes.", "A calculation may also rest on runs that weren't added for it."]}}